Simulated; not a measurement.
{"formula": "C10H20O6", "space_group": "P2_1", "property": "relaxed structure and formation energy", "method": {"name": "r²SCAN+rVV10", "program": "dft", "known_error": "On molecular and organic crystals with hydrogen in our tests, none with a Hubbard U, it put 14 formation energies 0.1 eV per atom below their measured enthalpies, and made volumes 5% too small, on average. Its competing phases and elements may have used any of our builds. Put on one zero, their energies agreed within 0.13 meV per atom in nine of ten, but about one magnetic run in fifty ended in another state."}, "notes": ["The hull is built from a list of measured and predicted phases of these elements, in the same method. Most of those were relaxed by a learned potential and then loosely by DFT, which in a few left the potential's cell as it was.", "The formation energy leaves out zero-point energy, which matters with so much hydrogen.", "The cohesive energy is relative to free atoms, and not to free molecules.", "An organic compound can lie far above the hull and still keep, since its bonds change only over high barriers.", "The groups are judged by their atoms' distances, and leave out bonds to metals.", "A label such as C1 counts that element's sites, in the structure's order.", "The formation energy is relative to graphite, H₂ molecules and O₂ molecules.", "Our list of phases has no other structure of this formula, so none was compared.", "In a crystal of molecules, the gap in r²SCAN+rVV10 was typically 35 to 45% narrower than by G₀W₀ in our tests."], "values": {"formation_energy_eV_per_atom": -0.456, "energy_above_hull_meV_per_atom": 149, "cohesive_energy_eV_per_atom": 4.37, "band_gap_eV": 5.94, "gap_is_direct": true, "least_direct_gap_eV": 5.94, "density_g_per_cm3": 1.37, "volume_Å3_per_atom": 7.93, "magnetic_order": "none", "covalent_groups_of_non_metals_per_formula_unit": {"C10H18O5": 1, "H2O": 1}, "dimensions_of_bonding": 0, "is_polar": true, "nearest_neighbours_Å": {"H–O": 0.98, "C–H": 1.09, "C–O": 1.4}, "neighbours": {"C1, C4 and C5": "1 H at 1.09 to 1.10 Å, 1 O at 1.41 to 1.43 Å and 2 C at 1.53 to 1.55 Å", "C2, C7, C8 and C10": "3 H at 1.09 Å and 1 C at 1.50 to 1.52 Å", "C3": "2 O at 1.43 Å and 2 C at 1.50 and 1.52 Å", "C6": "1 O at 1.46 Å and 3 C (1 at 1.51, 1 at 1.52 and 1 at 1.53 Å)", "C9": "1 H at 1.09 Å, 2 O at 1.40 and 1.42 Å and 1 C at 1.53 Å", "H1, H2, H3, H4, H5, H7, H8, H9, H10, H12, H13, H14, H15, H16, H17 and H20": "1 C at 1.09 to 1.10 Å", "H6 and H11": "1 O at 0.99 to 1.00 Å, facing 1 O at 1.58 to 1.73 Å (O–H···O 172 to 174°)", "H18 and H19": "1 O at 0.98 Å, facing 1 O at 1.87 to 1.89 Å (O–H···O 150 to 160°)", "O1, O2 and O5": "2 C at 1.41 to 1.43 Å (106 to 108° apart)", "O3 and O4": "1 H at 0.99 to 1.00 Å and 1 C at 1.40 to 1.46 Å", "O6": "2 H at 0.98 Å (111° apart)"}, "lowest_mixture_of_other_formulas": [{"formula": "H2O", "space_group": "R-3", "share_of_atoms": 0.5, "formation_energy_eV_per_atom": -1.067, "structure_is_from": "the Materials Project"}, {"formula": "CH4", "space_group": "I-43m", "share_of_atoms": 0.278, "formation_energy_eV_per_atom": -0.258, "structure_is_from": "the Materials Project"}, {"formula": "C", "share_of_atoms": 0.222}], "energy_above_that_mixture_meV_per_atom": 149}, "structure": {"cell": {"a": 5.779, "b": 8.364, "c": 12.155, "beta": 103.6}, "sites": [["C", "2a", 0.022, 0.0061, 0.2687], ["C", "2a", 0.0269, 1, 0.8442], ["C", "2a", 0.0282, 0.8736, 0.4349], ["C", "2a", 0.0384, 0.3276, 0.7552], ["C", "2a", 0.1146, 0.7813, 0.1633], ["C", "2a", 0.1884, 0.6064, 0.1588], ["C", "2a", 0.2237, 0.388, 0.5491], ["C", "2a", 0.2063, 0.8381, 0.544], ["C", "2a", 0.2271, 0.0378, 0.2112], ["C", "2a", 0.3967, 0.5589, 0.254], ["H", "2a", 0.0105, 0.8126, 0.0779], ["H", "2a", 0.0123, 0.3776, 0.1353], ["H", "2a", 0.07, -0.0003, 0.7615], ["H", "2a", 0.1274, 0.5873, 0.7638], ["H", "2a", 0.1832, 0.041, 0.9069], ["H", "2a", 0.1266, 0.5925, -0.0084], ["H", "2a", 0.1518, 0.732, 0.5833], ["H", "2a", 0.2279, 0.3064, 0.7911], ["H", "2a", 0.2113, 0.9397, 0.6006], ["H", "2a", 0.2332, 0.4843, 0.4898], ["H", "2a", 0.2698, 0.1731, 0.0847], ["H", "2a", 0.2711, 0.2754, 0.5146], ["H", "2a", 0.3521, 0.4112, 0.629], ["H", "2a", 0.3734, 0.1048, 0.2651], ["H", "2a", 0.3548, 0.5795, 0.3355], ["H", "2a", 0.3823, 0.8208, 0.5281], ["H", "2a", 0.4356, 0.4323, 0.2457], ["H", "2a", 0.4275, 0.3907, 0.0442], ["H", "2a", 0.4436, 0.7421, 1], ["H", "2a", 0.4452, 0.128, 0.749], ["O", "2a", 0.0391, 0.7539, 0.3526], ["O", "2a", 0.1019, 0.0166, 0.3877], ["O", "2a", 0.1366, 0.1181, 0.1093], ["O", "2a", 0.269, 0.5856, 0.0546], ["O", "2a", 0.3177, 0.8849, 0.1924], ["O", "2a", 0.4755, 0.2792, 0.0573]], "relaxed_in": "r²SCAN+rVV10", "before_relaxation": {"source": "a measured one from the Crystallography Open Database", "space_group": "P2_1", "cell": {"a": 6.013, "b": 8.539, "c": 12.32, "beta": 101.53}, "sites": [["C", "2a", 0.0188, 0, 0.2624], ["C", "2a", 0.019, 0.9964, 0.8344], ["C", "2a", 0.0299, 0.8813, 0.4306], ["C", "2a", 0.0355, 0.3245, 0.7534], ["C", "2a", 0.1078, 0.774, 0.1641], ["C", "2a", 0.1818, 0.6028, 0.1623], ["C", "2a", 0.2065, 0.3918, 0.5455], ["C", "2a", 0.2081, 0.8538, 0.5338], ["C", "2a", 0.2192, 0.0263, 0.2048], ["C", "2a", 0.3824, 0.5617, 0.2532], ["H", "2a", 0.0217, 0.7992, 0.0899], ["H", "2a", 0.0231, 0.3897, 0.1557], ["H", "2a", 0.0635, 0.0071, 0.7642], ["H", "2a", 0.1118, 0.566, 0.7687], ["H", "2a", 0.1435, 0.025, 0.8927], ["H", "2a", 0.154, 0.6002, 0.0069], ["H", "2a", 0.1816, 0.7545, 0.5656], ["H", "2a", 0.1977, 0.3054, 0.7811], ["H", "2a", 0.2006, 0.9356, 0.5863], ["H", "2a", 0.2118, 0.4743, 0.4932], ["H", "2a", 0.2402, 0.1221, 0.0734], ["H", "2a", 0.2449, 0.2942, 0.5152], ["H", "2a", 0.3129, 0.4135, 0.6129], ["H", "2a", 0.3378, 0.088, 0.2522], ["H", "2a", 0.3402, 0.5726, 0.324], ["H", "2a", 0.3557, 0.8536, 0.5151], ["H", "2a", 0.4278, 0.4556, 0.2438], ["H", "2a", 0.431, 0.363, 0.03], ["H", "2a", 0.465, 0.733, 0.999], ["H", "2a", 0.4936, 0.131, 0.7506], ["O", "2a", 0.042, 0.7598, 0.3535], ["O", "2a", 0.0884, 0.0199, 0.3778], ["O", "2a", 0.1361, 0.106, 0.106], ["O", "2a", 0.2577, 0.5792, 0.059], ["O", "2a", 0.3014, 0.8766, 0.1859], ["O", "2a", 0.4535, 0.2716, 0.04]]}}, "measured": ["Measured at an unlisted temperature: a = 6.013 Å, b = 8.539 Å, c = 12.320 Å and β = 101.53° (Jeselnik et al., Organic letters, 2003; COD 1507339). The relaxed volume is 7.9% smaller. In the measured cell, the relaxed fractional coordinates put every atom but H within 0.24 Å of its measured place, and every H within 0.47 Å. A measured place of H is often rough, above all where it was found with X-rays, which hardly see H and put it too near the atom that it is bonded to."], "notes_on_the_results": {"notes": ["DFT reaches this structure both by itself and after a learned potential has taken the relaxation's first steps. No distortion of lower symmetry was looked for, except any that an order of spins or orbitals brings, so the crystal may be unstable against one.", "Its volume ends 8% smaller than in the measured structure from which it began. The calculation leaves out thermal and zero-point expansion.", "The strongest bonds, judged by their lengths, form separate C₁₀H₁₈O₅ and H₂O groups, and the shortest contact between those is H–O at 1.58 Å. Between atoms other than H it is O–O at 2.58 Å.", "No moments survive from a start with parallel spins.", "The band gap is direct, at Γ. The valence bands are as high at the zone-boundary point k = (0, 0, 0.5), to within 0.01 eV. Here k is in the reciprocal axes of the conventional cell."]}, "run_times": {"relaxation_and_ground_state": ["The learned potential PET-MAD, first guess at the structure, which DFT may not use (72 atoms): 45 s on 4 vCPUs (AMD EPYC).", "r²SCAN+rVV10 single point, 2 runs (72 atoms, 16 k-points, spin-polarised): 11 to 19 s each on 16 vCPUs.", "r²SCAN+rVV10 relaxation, 3 runs (72 atoms): from 15 s (12 k-points, 11 steps) to 29 s (16 k-points, 12 steps) on 16 vCPUs, summing to 59 s.", "r²SCAN+rVV10 single point with band energies, 2 runs (72 atoms, 16 k-points): 17 s (bands at 54 k-points) and 27 s (bands at 15 k-points) on 16 vCPUs.", "Together these used 38 vCPU-minutes."]}}